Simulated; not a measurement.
{"formula": "Sr2CdSnCl8", "space_group": "P2/m", "property": "relaxed structure and formation energy", "method": {"name": "r²SCAN+rVV10", "program": "dft"}, "notes": ["The values with spin–orbit coupling rest on a further run, with no atom moved. All the others leave it out.", "The hull is built from a list of measured and predicted phases of these elements, in the same method. Most of those were relaxed by a learned potential and then loosely by DFT, which in a few left the potential's cell as it was.", "A label such as Cl1 counts that element's sites, in the structure's order.", "Our list of phases has no other structure of this formula, so none was compared.", "The gap of a halide in r²SCAN+rVV10 is typically 25 to 35% too narrow, by our tests."], "structure": {"cell": {"a": 6.34, "b": 8.587, "c": 6.481, "beta": 90.55}, "sites": [["Sr", "2i", 0, 0.2434, 0], ["Cd", "1g", 0.5, 0, 0.5], ["Sn", "1h", 0.5, 0.5, 0.5], ["Cl", "2m", 0.2616, 0, 0.165], ["Cl", "2n", 0.2497, 0.5, 0.1426], ["Cl", "4o", 0.2678, 0.2336, 0.641]], "relaxed_in": "r²SCAN+rVV10", "before_relaxation": {"source": "a calculated one from the Alexandria database", "space_group": "P2/m", "cell": {"a": 6.48, "b": 8.717, "c": 6.666, "beta": 90.34}, "sites": [["Sr", "2i", 0, 0.2436, 0], ["Cd", "1g", 0.5, 0, 0.5], ["Sn", "1h", 0.5, 0.5, 0.5], ["Cl", "2m", 0.2396, 0, 0.183], ["Cl", "2n", 0.2282, 0.5, 0.1649], ["Cl", "4o", 0.2856, 0.2347, 0.6593]]}}, "values": {"formation_energy_eV_per_atom": -2.055, "energy_above_hull_meV_per_atom": 75, "cohesive_energy_eV_per_atom": 3.65, "band_gap_eV": 3.49, "gap_is_direct": false, "least_direct_gap_eV": 3.69, "density_g_per_cm3": 3.25, "volume_Å3_per_atom": 29.4, "magnetic_order": "none", "formation_energy_with_spin_orbit_eV_per_atom": -2.051, "band_gap_with_spin_orbit_eV": 3.44, "least_direct_gap_with_spin_orbit_eV": 3.63, "dimensions_of_bonding": 3, "is_polar": false, "nearest_neighbours_Å": {"Cd–Cl": 2.63, "Sn–Cl": 2.79, "Sr–Cl": 2.86}, "neighbours": {"Sr": "6 Cl (2 at 2.86, 2 at 2.87 and 2 at 2.89 Å) [SrCl₆ octahedron, angles 79 to 97°]", "Cd": "6 Cl (2 at 2.63 and 4 at 2.66 Å) [CdCl₆ octahedron, angles 82 to 98°]", "Sn": "6 Cl (2 at 2.79 and 4 at 2.87 Å) [SnCl₆ octahedron, angles 75 to 105°]", "Cl1": "1 Cd at 2.63 Å and 2 Sr at 2.87 Å", "Cl2": "1 Sn at 2.79 Å and 2 Sr at 2.86 Å", "Cl3": "1 Cd at 2.66 Å, 1 Sn at 2.87 Å and 1 Sr at 2.89 Å"}, "lowest_mixture_of_other_formulas": [{"formula": "SrSn2Cl6", "space_group": "Cc", "share_of_atoms": 0.375, "formation_energy_eV_per_atom": -1.795, "structure_is_from": "our own calculations"}, {"formula": "SrCl2", "space_group": "Pnma", "share_of_atoms": 0.375, "formation_energy_eV_per_atom": -2.932, "structure_is_by_analogy": true}, {"formula": "CdCl2", "space_group": "R-3m", "share_of_atoms": 0.25, "formation_energy_eV_per_atom": -1.429, "structure_is_from": "the Materials Project"}], "energy_above_that_mixture_meV_per_atom": 75}, "notes_on_the_results": {"notes": ["DFT reaches this structure both by itself and after a learned potential has taken the relaxation's first steps. No distortion of lower symmetry was looked for, except any that an order of spins or orbitals brings, so the crystal may be unstable against one.", "Through its 6 Cl, Sr shares edges with 2 Sr, and corners with 4 Cd and 4 Sn. Through its 6 Cl, Cd shares edges with 2 Sn, and corners with 8 Sr. Through its 6 Cl, Sn shares edges with 2 Cd, and corners with 8 Sr.", "The formation energy is relative to fcc Sr (ferromagnetic in r²SCAN+rVV10, unlike the real metal; the moments lower that metal by about 8 meV per Sr atom), hcp Cd, grey Sn and Cl₂ molecules.", "The SrCl₂ in the mixture lies 9 meV per atom below a measured form, which is in space group Fm-3m (COD 1541509).", "No moments survive from a start with parallel spins.", "The band gap is indirect, from the zone-boundary point k = (0.5, 0.5, 0) to the zone-boundary point k = (0.5, 0, 0). The least direct gap lies at the zone-boundary point k = (0.5, 0, 0). Here k is in the reciprocal axes of the conventional cell."], "on_the_method": {"known_error": "On compounds with a large volume per atom in our tests, it missed measured formation enthalpies by 0.06 eV per atom and volumes by 1.7% on average. Its competing phases and elements may have used any of our builds. Put on one zero, their energies agreed within 0.13 meV per atom in nine of ten, but about one magnetic run in fifty ended in another state."}}, "run_times": {"relaxation_and_ground_state": ["The learned potential PET-MAD, first guess at the structure, which DFT may not use (12 atoms): 12 s on 4 vCPUs (AMD EPYC).", "r²SCAN+rVV10 single point, 3 runs (12 atoms): from 13 s (3×3×3 k-mesh) to 33 s (36 k-points, spin-polarised) on 4 vCPUs (Intel Xeon), summing to 76 s.", "r²SCAN+rVV10 single point (12 atoms, 96 k-points): 7 s on 16 vCPUs (Intel Xeon).", "r²SCAN+rVV10 relaxation, 2 runs (12 atoms): 10 s (36 k-points, 6 steps) and 15 s (3×3×3 k-mesh, 5 steps) on 16 vCPUs (Intel Xeon).", "r²SCAN+rVV10 single point with band energies, 2 runs (12 atoms, 36 k-points): 12 s (bands at 31 k-points) and 17 s (bands at 89 k-points) on 16 vCPUs (Intel Xeon).", "r²SCAN+rVV10+SOC single point with band energies (12 atoms, 3×3×3 k-mesh, bands at 13 k-points): 12 s on 16 vCPUs (Intel Xeon).", "Together these used 25 vCPU-minutes."]}}